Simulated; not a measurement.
{"film": "amorphous Ga–Zn oxide (Ga:Zn = 1:2)", "defect": "an added water molecule", "series": "Water molecules in amorphous Ga–Zn oxide (Ga:Zn = 1:2), from site to site", "method": "Plane-wave PAW DFT in our DFT code, at the one k-point (¼, ¼, ¼) and at the film's own fixed lattice. r²SCAN found the structures, with the middle of a smooth cutoff at 330 eV in the searches and then at 540 eV. HSE06, DD-PBE0 and HISS are single points at those structures, at 510 eV. DD-PBE0 has 1/ε∞ = 0.302 of exact exchange, by the film's calculated ε∞, and HISS is a double range-separated hybrid. An even number of electrons was relaxed without spin, and then tested for a lower magnetic state in r²SCAN, but not in the hybrids. \"HSE06, relaxed\" is no single point, but has each structure converged again in HSE06. At each charge DFT relaxed starting structures about the site. Where a first round of those gave a form of the wanted sort, with an even number of electrons, a learned potential proposed more. The lowest form of that sort was taken, which needn't be the lowest in the cell. Where hops were searched, it then settled, step by step, into any lower minimum that it reaches with its charge kept, either over less than 0.2 eV or, if that minimum is no hop away, by a way no higher than its lowest hop. The film wasn't annealed about it. Only the neutral molecule was searched, whole or split into two hydroxyls. For those, each H in turn was also tried on every O within 6 Å of the chosen one, so they needn't be neighbours. The first starts lay within about 3.5 Å of the chosen O, and were followed wherever they relaxed to. No dispersion correction was added, which would lower a molecule's energy in the film. Its turning and rattling are treated as harmonic vibrations, which is crude in a wide void. A formation energy counts from the free molecule at rest. The edges are from a 2×2×2 mesh through Γ. Electrons that spread over more than a quarter of the atoms are the band's, and give no value. Atoms' charges and spins, lengths and harmonic wavenumbers are r²SCAN's, the last with all but the defect's own atoms held. A free energy adds the ideal gases, those atoms' modes and an O₂'s spin states, less the chosen O's three modes for each O of the film that those atoms include or replace, and no other change in the film's vibrations or edges. To see whether the glass itself had relaxed, each of r²SCAN's forms was undone and relaxed, which can miss a gain. A form one hop away wasn't, and may include one. It's the end of a hop that was recorded, and others may end lower. In, Ga and Zn count as bonded to O, F or N within 2.65, 2.35 and 2.5 Å, and to Cl within 0.35 more. Two anions are bonded within 2.1 Å, or 2.3 with Cl. A metal's count of O leaves out an added O₂. Its bond to O is broken or made if it passes that length by 0.15 Å on both sides. Coordinates are in Å from the middle of the defect's anions, or from the O that has most of a lone hole, as are a form's distances to the chosen site and to other forms. The film's change leaves out any atom that is added or taken out, with its bonds.", "film's_making": "The film is modelled by 7 cubic, periodic and stoichiometric cells of 156 atoms, with no surface and no hydrogen of their own. A learned potential cooled each from a melt, at 30 K/ps from 1,900 to 700 K, at no pressure. Most compositions were cooled more slowly, but those like this one then tend to crystallise. 1 more of this film's cells was dropped for beginning to crystallise. r²SCAN relaxed the cells to zero pressure, though a cube keeps a shear stress of about 1 GPa, and aged them: it put a vacancy (neutral, and +2) or a proton at each O, or a hydride beside each metal atom, relaxed, undid that and relaxed again, and kept any form that was over 0.04 eV lower with no O–O or metal–metal bond. A wider search can still find lower ones. A sputtered or ALD film isn't made so, and its structure may differ.", "known_errors": "At 30 sites of ten such defects in three compositions, r²SCAN's search was repeated with up to twice the starts and other random shakes. Of their 55 forms, 51 kept their energy within 0.05 eV. The other four differed by 0.3 to 0.5 eV (20 to 35% of r²SCAN's mean gap), two each way, so a search can miss a lower form. In cells four times as large, relaxed again in r²SCAN at the lower cutoff and with no new search, 55 formation energies moved by 0.13 eV, and 39 levels by 0.12 (root mean squares; both about 9% of that gap). Those of charged added O, of two holes and of two trapped electrons moved by up to 0.5. At the same structures, 16 r²SCAN levels differed in VASP by 0.04 eV, and 47 formation energies by 0.08 (root mean squares; 3 and 6% of that gap).", "lab_check": "No energy or level of this defect in an amorphous film was compared with a measurement, so those and their trends with composition are unchecked. In crystals, the enthalpies of making Zn(OH)₂, GaOOH and In(OH)₃ from their metals' oxides and water vapour were compared with measured ones, at 298 K and with r²SCAN's harmonic modes. HSE06's were 20% off (0.14 eV for each H₂O; a root mean square), within our bar of 0.2 eV, DD-PBE0's 19%, HISS's 18% and r²SCAN's 6%. HSE06's changes between metals were off by 97% of the measured changes (0.2 eV), which misses our bar of 50%, mostly as it binds GaOOH's water too weakly. The other hybrids' were about as far off, and r²SCAN's by 25%.", "cell": {"atoms": "Ga24 Zn48 O84", "side_Å": 12.62, "film's_density_g/cm³": 5.14}, "site": "cell 7, site 93, an O that was chosen beside its cell's widest void, though its defect then led to a lower form of the cell", "cell's_gap_eV": {"r²SCAN": 1.54, "HSE06": 2.76, "DD-PBE0": 3.99, "HISS": 3.67, "HSE06, relaxed": 2.79}, "charges": [{"charge": "0", "starting_structures": "169", "it_is": "two hydroxyls", "its_anions": [{"atom": "O", "its_metals_(and_how_many_O_each_has)": "Zn at 1.98 Å (4 O), Zn at 2.00 Å (4 O), Zn at 2.11 Å (5 O)", "Bader_charge_e": -1.25}, {"atom": "O", "its_metals_(and_how_many_O_each_has)": "Zn at 1.89 Å (4 O), Zn at 1.94 Å (4 O), Zn at 2.22 Å (4 O)", "Bader_charge_e": -1.3}], "hydrogen": [{"nearest_O_Å": 0.968, "next_O_Å": 2.18, "between_those_O_Å": 3.01, "nearest_O's_metals": "Zn at 1.98 Å (4 O), Zn at 2.00 Å (4 O), Zn at 2.11 Å (5 O)", "other_H_Å": 6.723, "Bader_charge_e": 0.59}, {"nearest_O_Å": 1.012, "next_O_Å": 1.6, "between_those_O_Å": 2.6, "nearest_O's_metals": "Zn at 1.89 Å (4 O), Zn at 1.94 Å (4 O), Zn at 2.22 Å (4 O)", "other_H_Å": 6.723, "Bader_charge_e": 0.65}], "from_the_chosen_site_Å": 3.56, "film's_change": {"furthest_move": "Ga by 1.78 Å", "move_over_0.5_Å": "1 Ga, 4 Zn and 2 O", "bonds_broken": "2 Ga–O and 5 Zn–O", "bonds_made": "1 Ga–O and 3 Zn–O"}, "its_own_atoms'_wavenumbers_cm⁻¹": [3690, 2806, 1168, 966, 817, 760, 543, 474, 408, 368, 277, 258], "formation_energy_eV": {"r²SCAN": -1.65, "HSE06": -1.3, "DD-PBE0": -1.32, "HISS": -1.37, "HSE06, relaxed": -1.3}, "to_add_for_a_free_energy_eV": {"against": "0.01 bar of H₂O"}, "lowest_form_of_the_other_sort": {"it_is": "a whole molecule", "its_anions": [{"atom": "O", "its_metals_(and_how_many_O_each_has)": "Zn at 2.18 Å (5 O)", "Bader_charge_e": -1.25}], "hydrogen": [{"nearest_O_Å": 0.992, "next_O_Å": 1.81, "between_those_O_Å": 2.76, "nearest_O's_metals": "Zn at 2.18 Å (5 O)", "other_H_Å": 1.581, "Bader_charge_e": 0.63}, {"nearest_O_Å": 0.982, "next_O_Å": 1.8, "between_those_O_Å": 2.71, "nearest_O's_metals": "Zn at 2.18 Å (5 O)", "other_H_Å": 1.581, "Bader_charge_e": 0.62}], "from_the_chosen_site_Å": 2.76, "film's_change": {"furthest_move": "O by 0.97 Å", "move_over_0.5_Å": "1 O", "bonds_broken": "1 Zn–O"}, "its_own_atoms'_wavenumbers_cm⁻¹": [3404, 3223, 1634, 897, 857, 643, 295, 254, 163], "formation_energy_eV": {"r²SCAN": -0.93, "HSE06": -0.58, "DD-PBE0": -0.56, "HISS": -0.52, "HSE06, relaxed": -0.58}, "to_add_for_a_free_energy_eV": {"against": "0.01 bar of H₂O"}}}], "two_hydroxyls_over_the_whole_molecule_eV": {"r²SCAN": -0.72, "HSE06": -0.72, "DD-PBE0": -0.76, "HISS": -0.85, "HSE06, relaxed": -0.72}, "notes": ["Adding this defect and undoing it lowered the cell by 0.10 eV in r²SCAN, so the search began again from the lower cell, in which the chosen O may have moved, and all values are counted from that.", "At charge 0, a lower form of at least one sort was kept from the search before that. Its film's change may include the difference between the two cells."], "note_on_the_runs": "A run of rough relaxations has up to four, with the time of all and the steps of the longest.", "run_times": ["rough r²SCAN relaxations of a search, in our DFT code, 96 runs (156 to 159 atoms): 61 to 2,625 s each on 4 vCPUs (AMD EPYC, Intel Xeon).", "relaxations with a learned potential, and not DFT, 2 runs (159 atoms): 5 to 6 s each on one shared H100.", "r²SCAN relaxation and single point, in our DFT code, 4 runs (156 to 159 atoms): 132 to 385 s each on 8 vCPUs (AMD EPYC, Intel Xeon).", "single points in HSE06, DD-PBE0, HISS, with the search for lower states, in our DFT code, 3 runs (156 to 159 atoms): 44 to 58 s each on one H100.", "HSE06 relaxation and single point, in our DFT code, 3 runs (156 to 159 atoms): 19 to 27 s each on one H100.", "r²SCAN force constants by finite differences, in our DFT code, 3 runs (156 to 159 atoms): 225 to 1,258 s each on 8 vCPUs (AMD EPYC, Intel Xeon).", "the molecule H₂O in each method, with its modes, in our DFT code (3 atoms): 394 s on 8 vCPUs (Intel Xeon).", "rough r²SCAN relaxations of a search, in our DFT code (156 atoms): 7 s on one H200.", "single points in r²SCAN, HSE06, DD-PBE0, HISS, with the search for lower states, in our DFT code (156 atoms): 117 s on one H100.", "single points in HSE06, with the search for lower states, in our DFT code (156 atoms): 34 s on one H100.", "r²SCAN relaxation and single point, in our DFT code (156 atoms): 10 s on one H200."]}